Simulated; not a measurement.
{"formula": "MgIr2Al", "space_group": "P4/mmm", "property": "plasma frequency and Fermi velocity", "method": {"name": "r²SCAN", "program": "The DFT code and BoltzTraP2 26.3.1", "known_error": "In our tests on 28 metals, its plasma frequencies missed the measured ones by 13% in the median and were mostly too high, most of all in the magnets Fe and FeSn, at 1.7 and 2.6 times the measured."}, "notes": ["BoltzTraP2 interpolated the bands from 798 irreducible k-points. The sums over the Fermi surface are at 300 K, without spin–orbit coupling. The plasma frequency is Drude's, unscreened. All electrons are taken to have one mean free path λ, which isn't calculated. Correlations that make electrons heavier are left out."], "values": {"plasma_frequency_eV": 7.12, "rms_fermi_velocity_1e5_m_per_s": 11.1, "resistivity_times_mean_free_path_1e-16_ohm_m2": 10.9, "lowest_plasma_frequency_eV": 6.69, "highest_plasma_frequency_eV": 7.33, "resistivity_times_mean_free_path_along_best_axis_1e-16_ohm_m2": 10.3, "resistivity_times_mean_free_path_along_worst_axis_1e-16_ohm_m2": 12.2}, "structure": {"cell": {"a": 3.021, "c": 6.141}, "sites": [["Mg", "1a", 0, 0, 0], ["Ir", "2h", 0.5, 0.5, 0.2642], ["Al", "1b", 0, 0, 0.5]], "relaxed_in": "r²SCAN", "starting_structure": "a calculated one from the Open Quantum Materials Database"}, "ground_state": {"method": "r²SCAN", "program": "dft", "energy_above_hull_meV_per_atom": 2, "magnetic_order": "none"}, "notes_on_the_results": {"notes": ["The plasma frequency is 7.33 eV in the ab plane and 6.69 along c, with a root mean square of 7.12. On their own k-mesh, these sums have 0.22 states per eV and atom at the Fermi level.", "The resistivity times λ is 10.3 × 10⁻¹⁶ Ω m² in the ab plane and 12.2 along c, with a harmonic mean of 10.9."]}, "run_times": {"this_property": ["r²SCAN single point with band energies, 5 runs (4 atoms, 810 k-points): from 8 s (bands at 126 k-points) to 16 s (bands at 798 k-points) on 4 vCPUs (AMD EPYC), summing to 55 s.", "BoltzTraP2, band interpolation and Boltzmann transport, 3 runs (4 atoms, 5 bands): from 12 s (126 irreducible k-points) to 15 s (798 irreducible k-points) on 4 vCPUs (AMD EPYC), summing to 39 s.", "Together these used 6.3 vCPU-minutes."]}}